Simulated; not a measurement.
{"film": "amorphous In–Ga–Zn oxide (In:Ga:Zn = 4:1:1)", "defect": "one added H", "series": "Added H atoms in amorphous In–Ga–Zn oxide (In:Ga:Zn = 4:1:1), from site to site", "method": "Plane-wave PAW DFT in our DFT code, at the one k-point (¼, ¼, ¼) and at the film's own fixed lattice. r²SCAN found the structures, with the middle of a smooth cutoff at 330 eV in the searches and then at 540 eV. HSE06, DD-PBE0 and HISS are single points at those structures, at 510 eV. DD-PBE0 has 1/ε∞ = 0.257 of exact exchange, by the film's calculated ε∞, and HISS is a double range-separated hybrid. An even number of electrons was relaxed without spin, and then tested for a lower magnetic state in r²SCAN, but in the hybrids only at saddles with a narrow gap. \"HSE06, relaxed\" is no single point, but has each structure converged again in HSE06. At each charge DFT relaxed starting structures about the site, and for a full shell that stayed there a learned potential proposed more. The lowest form at the site was taken, which needn't be the lowest in the cell. Where hops were searched, it then settled, step by step, into any lower minimum that it reaches with its electrons kept, either over less than 0.2 eV or, if that minimum is no hop away, by a way no higher than its lowest hop. Values are for the settled form unless they say otherwise. H was searched throughout one sphere, of radius 3.5 Å about an O, so its forms lie at different places. At +1 it's a hydroxyl. At −1 it was searched as H⁻ on metal, and separately as a hydroxyl beside two electrons that metals trap within 4.2 Å of the H, and a level takes the lower of those in each method unless it says otherwise. That second search mostly began by drawing two metals together as the O between them made way. It had no learned potential, hops or settling, so how fast its form arises is unknown, and charge 0 wasn't started from it. A hop moves an O or H by over 1.5 Å to another site, or changes what an H is bonded to. It keeps any trapped electrons at every minimum and saddle on its way, and in r²SCAN has a barrier back of at least 0.15 eV. Its barrier is r²SCAN's highest saddle over the start, with no zero-point energy or correction for images. Where it has several, those within 0.1 eV of that one were tested too, and some lower ones, as where its prefactor is large. Its rate adds the waiting time over any of them that lengthens the wait by a quarter or more in some method. An untested one may still be the slowest. A rate is along that one way, and counts no time in any minimum but the start. A hop's end may fall further. A single hop may be undone, so these aren't the activation energies of diffusion. Climbing-image nudged elastic bands (NEBs) ran towards the likeliest neighbouring minima. A saddle was sought at each hump, and any that converged was relaxed down both sides, until saddles, or NEBs with no hump, joined the two ends, or a few rounds had run. The lowest hops found are given, with each sort of end in turn. Rates are from harmonic transition-state theory with quantum modes and no thermal expansion, times Skodje and Truhlar's tunnelling factor for a parabolic barrier. A prefactor is one saddle's rate divided by exp(−barrier/kT), so it includes the zero-point energy, which the barrier leaves out. Every method's rate has r²SCAN's prefactor, in which any other mode within 15 cm⁻¹ of zero counts as 15. The modes are the whole cell's, at the lower cutoff. Structures and charges are r²SCAN's. In, Ga and Zn count as bonded to O within 2.65, 2.35 and 2.5 Å, and to H within 2.45, 2.2 and 2.25. A bond to O is broken or made if it passes that by 0.15 Å on both sides. Coordinates are in Å from the O, the vacant site, the H or the middle of two H.", "film's_making": "The film is modelled by 7 cubic, periodic and stoichiometric cells of 174 atoms, with no surface and no hydrogen of their own. A learned potential cooled each from a melt, at 10 K/ps from 1,900 to 700 K, at no pressure. 1 more of this film's cells was dropped for beginning to crystallise. r²SCAN relaxed the cells to zero pressure, though a cube keeps a shear stress of about 1 GPa, and aged them: it put a vacancy (neutral, and +2) or a proton at each O, or a hydride beside each metal atom, relaxed, undid that and relaxed again, and kept any form that was over 0.04 eV lower with no O–O or metal–metal bond. A wider search can still find lower ones. A sputtered or ALD film isn't made so, and its structure may differ.", "known_errors": "At 34 sites r²SCAN's search was repeated with twice the effort and another seed. Of their 50 lowest barriers, 37 stayed within 0.05 eV. The rest moved by a median of 24%, and three several-fold, mostly as the defect began in another form. At the full cutoff and with opposite finite differences, 12 hops' r²SCAN prefactors moved by 0.08 of a decade (root mean square; 20%), but the harmonic approximation itself wasn't tested. Converged again in cells eight times as large, in r²SCAN at the lower cutoff, 61 barriers moved by 0.10 eV (root mean square; 12% of their mean), and most where the defect rearranges the film widely. Nine more had saddles whose filled level lay over r²SCAN's conduction edge or within 0.3 eV of it, and at least four of those ionised. Even with their electrons kept at the defect, the nine fell by 25% on average (17% in HSE06 at those structures), and two by over 75%. At the same structures, 31 r²SCAN barriers differed in VASP by 0.05 eV (root mean square; 6%). Against the RPA at the same structures, 36 barriers of defects with H were on average 12% lower in r²SCAN, and 7 to 8% in HSE06 and DD-PBE0, while HISS's scattered by 12%. For 24 of bare vacancies, the root mean square difference was 5% in HSE06 and DD-PBE0, 10% in r²SCAN and 14% in HISS. ", "lab_check": "We found no measurement of single hops in a film, or of H⁻'s, so only H⁺'s long-range diffusion was tested. For H⁺ in crystalline In₂O₃, HSE06's diffusivity at 450 °C was 6 times the measured one, within our bar of 30 times, but its activation energy was 44% (0.21 eV) too high, which misses our bar of 25%. In amorphous InGaZnO₄, HSE06's diffusivity (a geometric mean of eight cells) was off from four measured ones by a factor of 12 (from the logarithms' root mean square), within the bar of 30, being about 12 times too low at 100 °C and 19 times too high at 400. Its activation energy was 54% (0.44 eV) over the slope through those four, which misses the bar of 25%, and the other methods' were 46 to 68% over. The search was widened after the first comparison, in which HSE06 had a factor of 14 and 61%. The four are from one study, by way of a later paper's figure, of films rich in H whose ratio we took to be 1:1:1, and don't lie on one line: deuterium's slope up to 200 °C is 0.89 eV, and H's from 300 °C is 1.29. In crystalline ZnO, where we set no bar as measured slopes disagree, HSE06's diffusivity at 300 °C was about 85 times two measured ones, which traps may lower. Models of films' anneals and transistors' drift that were built on like calculations have missed their tests against measurements.", "cell": {"atoms": "In48 Ga12 Zn12 O102", "side_Å": 13.17, "film's_density_g/cm³": 6.37}, "site": "cell 6, site 170, an O that was chosen at random, apart from its cell's others", "charges": [{"charge": "+1", "start": {"hydrogen_is": "a hydroxyl", "hydrogen": [{"nearest_O_Å": 0.972, "next_O_Å": 2.04, "between_those_O_Å": 2.64, "nearest_O's_metals": "In at 2.09 Å (5 O), In at 2.28 Å (6 O), In at 2.41 Å (6 O)", "Bader_charge_e": 0.59}]}, "search": "13 relaxations at neighbouring places, 25 NEBs and 22 saddles", "hops": [{"hop": "the proton moves to another O", "saddles_on_the_way": 2, "at_the_highest": "H turns on its O", "H_moves_Å": [3.21], "film's_change": {"furthest_move": "Zn by 0.38 Å"}, "saddle": {"its_unstable_mode_moves_most": "H", "hydrogen": [{"nearest_O_Å": 0.977, "next_O_Å": 1.87, "between_those_O_Å": 2.75, "nearest_O's_metals": "In at 2.07 Å (5 O), In at 2.20 Å (6 O)", "Bader_charge_e": 0.59}], "atoms_within_3.5_Å_of_the_moving_H_xyz": "H 0.00 0.00 0.00; O 0.82 0.26 0.46; O -1.18 -1.35 -0.51; In 0.53 -1.38 -1.73; In -0.20 1.52 1.94; Zn -2.45 0.16 -0.30; O -1.74 1.76 0.50; O -0.05 0.35 -2.73; In 2.31 1.59 -0.08; O 2.29 -1.86 -0.76; O 1.01 3.13 0.92; Zn -1.74 -2.98 0.38; O -1.36 0.24 3.19", "imaginary_wavenumber_cm⁻¹": 282}, "end": {"hydrogen_is": "a hydroxyl", "hydrogen": [{"nearest_O_Å": 0.977, "next_O_Å": 2.02, "between_those_O_Å": 2.71, "nearest_O's_metals": "Zn at 2.01 Å (4 O), Zn at 2.13 Å (4 O), In at 2.37 Å (6 O)", "Bader_charge_e": 0.58}]}, "end_over_the_start_eV": {"r²SCAN": 0.01, "HSE06": -0.01, "DD-PBE0": -0.02, "HISS": -0.04, "HSE06, relaxed": -0.02}, "barrier_eV": {"r²SCAN": 0.51, "HSE06": 0.5, "DD-PBE0": 0.5, "HISS": 0.52, "HSE06, relaxed": 0.51}, "barrier's_range_across_methods": {"eV": 0.01, "percent_of_their_mean": 3}, "zero-point_change_eV": -0.03, "rates": {"100 °C": {"prefactor_THz": 8.9, "log10_of_the_rate_per_second": {"r²SCAN": 6.0, "HSE06": 6.2, "DD-PBE0": 6.2, "HISS": 6.0, "HSE06, relaxed": 6.1}, "range_in_decades": 0.2, "H's_rate_over_D's": 1.4}, "250 °C": {"prefactor_THz": 7.9, "log10_of_the_rate_per_second": {"r²SCAN": 8.0, "HSE06": 8.1, "DD-PBE0": 8.1, "HISS": 7.9, "HSE06, relaxed": 8.0}, "range_in_decades": 0.1, "H's_rate_over_D's": 1.3}, "400 °C": {"prefactor_THz": 7.4, "log10_of_the_rate_per_second": {"r²SCAN": 9.0, "HSE06": 9.1, "DD-PBE0": 9.1, "HISS": 9.0, "HSE06, relaxed": 9.1}, "range_in_decades": 0.1, "H's_rate_over_D's": 1.3}}}, {"hop": "the proton moves to another O", "saddles_on_the_way": 1, "H_moves_Å": [1.72], "film's_change": {"furthest_move": "In by 0.44 Å", "bonds_broken": "1 In–O"}, "saddle": {"its_unstable_mode_moves_most": "H", "hydrogen": [{"nearest_O_Å": 1.217, "next_O_Å": 1.24, "between_those_O_Å": 2.41, "nearest_O's_metals": "In at 2.07 Å (5 O), In at 2.23 Å (6 O), In at 2.32 Å (5 O)", "Bader_charge_e": 0.6}], "atoms_within_3.5_Å_of_the_moving_H_xyz": "H 0.00 0.00 0.00; O -0.50 -0.02 -1.11; O 0.22 0.39 1.15; In -1.86 1.25 0.12; In 0.89 1.36 -1.77; In 1.31 -1.19 1.99; O 2.42 -1.54 0.23; O -0.52 2.80 -0.76; O 2.65 1.52 -0.77; O -2.82 -0.10 1.48; In 0.70 1.95 2.60; O 0.80 -2.24 -2.35; O 0.30 -3.18 1.10; In -0.99 -1.42 -2.90; O -1.46 2.58 1.79", "imaginary_wavenumber_cm⁻¹": 1026}, "end": {"hydrogen_is": "a hydroxyl", "hydrogen": [{"nearest_O_Å": 0.983, "next_O_Å": 1.81, "between_those_O_Å": 2.69, "nearest_O's_metals": "In at 2.12 Å (6 O), In at 2.23 Å (6 O), In at 2.59 Å (6 O)", "Bader_charge_e": 0.6}]}, "end_over_the_start_eV": {"r²SCAN": 0.33, "HSE06": 0.33, "DD-PBE0": 0.33, "HISS": 0.32}, "barrier_eV": {"r²SCAN": 0.55, "HSE06": 0.55, "DD-PBE0": 0.56, "HISS": 0.6, "HSE06, relaxed": 0.55}, "barrier's_range_across_methods": {"eV": 0.05, "percent_of_their_mean": 10}, "zero-point_change_eV": -0.12, "rates": {"100 °C": {"prefactor_THz": 620.0, "log10_of_the_rate_per_second": {"r²SCAN": 7.4, "HSE06": 7.4, "DD-PBE0": 7.3, "HISS": 6.7, "HSE06, relaxed": 7.4}, "range_in_decades": 0.7, "H's_rate_over_D's": 4.7}, "250 °C": {"prefactor_THz": 170.0, "log10_of_the_rate_per_second": {"r²SCAN": 9.0, "HSE06": 9.0, "DD-PBE0": 8.9, "HISS": 8.5, "HSE06, relaxed": 9.0}, "range_in_decades": 0.5, "H's_rate_over_D's": 3.1}, "400 °C": {"prefactor_THz": 89.0, "log10_of_the_rate_per_second": {"r²SCAN": 9.9, "HSE06": 9.9, "DD-PBE0": 9.8, "HISS": 9.5, "HSE06, relaxed": 9.9}, "range_in_decades": 0.4, "H's_rate_over_D's": 2.5}}, "notes": ["At the end, relaxing in HSE06 led to another structure, with a move of 1.2 Å, so that has no value."]}, {"hop": "the proton moves to another O", "saddles_on_the_way": 1, "H_moves_Å": [2.16], "film's_change": {"furthest_move": "O by 0.26 Å"}, "saddle": {"its_unstable_mode_moves_most": "H", "hydrogen": [{"nearest_O_Å": 1.169, "next_O_Å": 1.27, "between_those_O_Å": 2.41, "nearest_O's_metals": "In at 2.05 Å (5 O), In at 2.19 Å (6 O), In at 2.49 Å (6 O)", "Bader_charge_e": 0.61}], "atoms_within_3.5_Å_of_the_moving_H_xyz": "H 0.00 0.00 0.00; O 0.86 0.79 0.08; O -0.88 -0.77 -0.48; In 0.79 -0.75 -1.88; Zn -2.29 0.73 -0.44; In -0.02 2.00 1.67; O -1.66 2.33 0.37; Zn -1.52 -2.48 0.27; O 2.51 -1.36 -0.92; O 0.07 0.84 -2.98; In 2.49 2.01 -0.21; O -1.15 0.72 2.98; O -1.61 -1.99 2.22", "imaginary_wavenumber_cm⁻¹": 738}, "end": {"hydrogen_is": "a hydroxyl", "hydrogen": [{"nearest_O_Å": 0.974, "next_O_Å": 2.04, "between_those_O_Å": 2.67, "nearest_O's_metals": "Zn at 2.02 Å (4 O), Zn at 2.20 Å (4 O), In at 2.27 Å (6 O)", "Bader_charge_e": 0.57}]}, "end_over_the_start_eV": {"r²SCAN": 0.18, "HSE06": 0.18, "DD-PBE0": 0.18, "HISS": 0.2, "HSE06, relaxed": 0.18}, "barrier_eV": {"r²SCAN": 0.57, "HSE06": 0.59, "DD-PBE0": 0.6, "HISS": 0.68, "HSE06, relaxed": 0.59}, "barrier's_range_across_methods": {"eV": 0.12, "percent_of_their_mean": 19}, "zero-point_change_eV": -0.15, "rates": {"100 °C": {"prefactor_THz": 580.0, "log10_of_the_rate_per_second": {"r²SCAN": 7.1, "HSE06": 6.8, "DD-PBE0": 6.6, "HISS": 5.5, "HSE06, relaxed": 6.8}, "range_in_decades": 1.6, "H's_rate_over_D's": 3.9}, "250 °C": {"prefactor_THz": 180.0, "log10_of_the_rate_per_second": {"r²SCAN": 8.8, "HSE06": 8.6, "DD-PBE0": 8.5, "HISS": 7.7, "HSE06, relaxed": 8.6}, "range_in_decades": 1.1, "H's_rate_over_D's": 2.8}, "400 °C": {"prefactor_THz": 99.0, "log10_of_the_rate_per_second": {"r²SCAN": 9.8, "HSE06": 9.6, "DD-PBE0": 9.5, "HISS": 8.9, "HSE06, relaxed": 9.6}, "range_in_decades": 0.9, "H's_rate_over_D's": 2.3}}}]}, {"charge": "−1", "start": {"hydrogen_is": "H on metal", "hydrogen": [{"nearest_O_Å": 2.445, "its_metals": "Zn at 1.64 Å (4 O), In at 1.86 Å (4 O)", "Bader_charge_e": -0.42}]}, "search": "22 relaxations at neighbouring places, 19 NEBs and 21 saddles", "ionising": "It can give electrons to the conduction band, as it becomes a hydroxyl. In r²SCAN the lowest such way found has its top 0.70 eV over the start. That is only an upper bound, and has no rate, since the band lies well over its true edge at this k-point.", "hops": [{"hop": "H moves among the metals", "saddles_on_the_way": 2, "at_the_highest": "a rearrangement on the way", "H_moves_Å": [1.95], "film's_change": {"furthest_move": "O by 1.18 Å", "move_over_0.5_Å": "3 O, 1 Ga and 1 In", "bonds_broken": "2 In–O and 2 Ga–O", "bonds_made": "4 In–O, 1 Ga–O and 1 Zn–O"}, "saddle": {"its_unstable_mode_moves_most": "O", "hydrogen": [{"nearest_O_Å": 2.354, "its_metals": "Zn at 1.73 Å (4 O), Ga at 1.97 Å (4 O), In at 2.19 Å (5 O)", "Bader_charge_e": -0.49}], "moving_O's_metals": "Ga at 1.80 Å (4 O), In at 2.08 Å (6 O)", "atoms_within_3.5_Å_of_the_moving_O_xyz": "O 0.00 0.00 0.00; Ga 0.27 -1.78 -0.07; In -1.13 0.70 -1.59; H -0.26 -1.48 1.81; O -0.79 2.64 -0.66; In 2.47 -0.25 1.41; In -2.35 -0.99 1.41; O -2.83 0.70 0.06; In 0.97 2.78 0.39; O 1.72 1.56 1.86; O 1.97 -2.17 0.70; O 0.96 -2.25 -1.79; O 0.64 0.66 -2.93; O -1.08 -3.06 0.09; O 3.38 -0.11 -0.55; O -2.24 -0.88 -2.48; O -0.82 2.66 2.09", "imaginary_wavenumber_cm⁻¹": 72}, "end": {"hydrogen_is": "H on metal", "hydrogen": [{"nearest_O_Å": 2.358, "its_metals": "Ga at 1.74 Å (4 O), In at 1.87 Å (5 O)", "Bader_charge_e": -0.46}]}, "end_over_the_start_eV": {"r²SCAN": 0.5, "HSE06": 0.57, "DD-PBE0": 0.57, "HISS": 0.66, "HSE06, relaxed": 0.59}, "barrier_eV": {"r²SCAN": 0.69, "HSE06": 0.68, "DD-PBE0": 0.68, "HISS": 0.73, "HSE06, relaxed": 0.7}, "barrier's_range_across_methods": {"eV": 0.05, "percent_of_their_mean": 7}, "zero-point_change_eV": -0.03, "rates": {"100 °C": {"prefactor_THz": 17.0, "log10_of_the_rate_per_second": {"r²SCAN": 3.9, "HSE06": 4.1, "DD-PBE0": 4.0, "HISS": 3.4, "HSE06, relaxed": 3.8}, "range_in_decades": 0.7, "H's_rate_over_D's": 1.2}, "250 °C": {"prefactor_THz": 15.0, "log10_of_the_rate_per_second": {"r²SCAN": 6.5, "HSE06": 6.6, "DD-PBE0": 6.6, "HISS": 6.1, "HSE06, relaxed": 6.4}, "range_in_decades": 0.5, "H's_rate_over_D's": 1.1}, "400 °C": {"prefactor_THz": 13.0, "log10_of_the_rate_per_second": {"r²SCAN": 8.0, "HSE06": 8.0, "DD-PBE0": 8.0, "HISS": 7.6, "HSE06, relaxed": 7.9}, "range_in_decades": 0.4, "H's_rate_over_D's": 1.1}}}, {"hop": "from H on metal to a hydroxyl", "saddles_on_the_way": 1, "H_moves_Å": [2.65], "film's_change": {"furthest_move": "O by 0.69 Å", "move_over_0.5_Å": "1 O and 1 Ga", "bonds_broken": "1 In–O, 1 Ga–O and 1 Zn–O", "bonds_made": "1 In–O and 1 Ga–O"}, "saddle": {"its_unstable_mode_moves_most": "H", "hydrogen": [{"nearest_O_Å": 1.503, "its_metals": "Zn at 1.71 Å (4 O), In at 1.79 Å (4 O)", "Bader_charge_e": -0.13}], "atoms_within_3.5_Å_of_the_moving_H_xyz": "H 0.00 0.00 0.00; O 1.46 -0.32 0.15; Zn 0.36 1.43 0.86; In -1.42 -0.01 -1.08; Ga 1.79 -2.13 0.44; O 0.24 -0.92 -2.68; In 2.19 -0.20 -1.83; O -2.13 -1.01 1.96; O 0.25 -3.00 0.78; O 1.27 1.75 -2.28; O 1.65 1.23 2.40; O -2.96 1.39 -0.24; O -2.91 -1.37 -0.92; O -1.09 2.27 2.20; O 0.87 3.33 0.45", "imaginary_wavenumber_cm⁻¹": 762}, "end": {"hydrogen_is": "a hydroxyl", "hydrogen": [{"nearest_O_Å": 0.965, "next_O_Å": 2.42, "between_those_O_Å": 2.71, "nearest_O's_metals": "Ga at 1.98 Å (5 O), In at 2.18 Å (6 O)", "Bader_charge_e": 0.53}], "trapped_electrons": {"of_the_highest_filled_level": "In with 4 O has 18% (and gains 0.65 e), Zn with 3 O has 18% (and gains 0.41 e)", "closest_of_those_metals": "In–Zn at 2.58 Å, against 3.12 in the perfect film"}}, "end_over_the_start_eV": {"r²SCAN": -0.1, "HSE06": -0.18, "DD-PBE0": -0.17, "HISS": -0.06, "HSE06, relaxed": -0.2}, "barrier_eV": {"r²SCAN": 1.27, "HSE06": 1.3, "DD-PBE0": 1.32, "HISS": 1.45, "HSE06, relaxed": 1.29}, "barrier's_range_across_methods": {"eV": 0.18, "percent_of_their_mean": 14}, "zero-point_change_eV": -0.09, "rates": {"100 °C": {"prefactor_THz": 930.0, "log10_of_the_rate_per_second": {"HSE06": -2.6, "DD-PBE0": -2.8, "HISS": -4.7, "HSE06, relaxed": -2.5}, "range_in_decades": 2.2, "H's_rate_over_D's": 2.3}, "250 °C": {"prefactor_THz": 500.0, "log10_of_the_rate_per_second": {"HSE06": 2.2, "DD-PBE0": 2.0, "HISS": 0.7, "HSE06, relaxed": 2.2}, "range_in_decades": 1.5, "H's_rate_over_D's": 1.8}, "400 °C": {"prefactor_THz": 380.0, "log10_of_the_rate_per_second": {"HSE06": 4.8, "DD-PBE0": 4.7, "HISS": 3.7, "HSE06, relaxed": 4.9}, "range_in_decades": 1.2, "H's_rate_over_D's": 1.6}}, "notes": ["At the saddle, in r²SCAN, the highest filled level lies over the conduction edge or within 0.3 eV of it, so in a larger cell the band may take its electrons.", "At the end, in r²SCAN, the highest filled level lies over the conduction edge or within 0.3 eV of it, so in a larger cell the band may take its electrons."]}]}], "note_on_the_runs": "A run of rough relaxations has up to four, with the time of all and the steps of the longest.", "run_times": ["rough r²SCAN relaxations of a search, in our DFT code, 10 runs (175 atoms): 74 to 608 s each on 8 vCPUs (AMD EPYC).", "rough r²SCAN bands, with their saddles and descents, in our DFT code, 44 runs (175 atoms): 178 to 2,919 s each on 8 vCPUs (AMD EPYC, Intel Xeon).", "r²SCAN saddle search and single point, in our DFT code, 6 runs (175 atoms): 299 to 374 s each on 8 vCPUs (AMD EPYC).", "single points in HSE06, DD-PBE0, HISS, with the search for lower states, in our DFT code, 10 runs (175 atoms): 41 to 109 s each on one H200.", "HSE06 saddle search and single point, in our DFT code, 5 runs (175 atoms): 31 to 64 s each on one H200.", "r²SCAN relaxation and single point, in our DFT code, 5 runs (175 atoms): 273 to 413 s each on 8 vCPUs (AMD EPYC).", "HSE06 relaxation and single point, in our DFT code, 5 runs (175 atoms): 23 to 34 s each on one H200.", "the whole cell's rough r²SCAN force constants, by finite differences, in our DFT code, 7 runs (175 atoms): 199 to 221 s each on one H200.", "the whole cell's rough r²SCAN force constants, by finite differences, in our DFT code (175 atoms): 230 s on one H100.", "single points in r²SCAN, HSE06, DD-PBE0, HISS, with the search for lower states, in our DFT code, 2 runs (175 atoms): 48 to 57 s each on one H100."]}